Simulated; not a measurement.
{"formula": "V2Pd8Al", "space_group": "C2/m", "property": "electric field gradients and quadrupole couplings", "method": {"name": "r²SCAN", "program": "our DFT code", "known_error": "In our tests on 74 crystals, none a known magnet or with a U, 83 quadrupole couplings lay typically 10% from the measured ones, but small ones can be far off, and in four salts with nearly degenerate d orbitals Fe's Mössbauer splittings were mostly 1.6 to 3 times too large."}, "notes": ["The gradients are for atoms at rest. Vzz is the tensor's principal value of largest size. A coupling is the size of eQVzz/h, for the isotope's tabulated quadrupole moment Q (Stone, IAEA, INDC(NDS)-0833, 2021). A site's number counts its element's sites in the structure's order.", "The gradients are those of the magnetic state, whose order, uneven filling of the orbitals or slight distortion can give a site a gradient or an asymmetry that the structure's symmetry forbids. Where it makes a site's atoms differ, the largest is given. An NQR line leaves out the hyperfine field of that order, which would split it.", "The remaining notes are on the crystal's structure and ground state.", "A non-collinear magnetic order, of which none was calculated, may be lower.", "r²SCAN can give a metal moments that are too large, or that the real one lacks, and can choose the wrong order."], "caution": "Some of these results are doubtful; see the notes after them.", "values": {"sites": {"V": {"Vzz_1e21_V_per_m2": 1.6, "asymmetry": 0.61, "isotope": "51V", "quadrupole_coupling_size_MHz": 2.01, "highest_NQR_line_MHz": 0.414}, "Pd1": {"Vzz_1e21_V_per_m2": 3.16, "asymmetry": 0.2, "isotope": "105Pd", "quadrupole_coupling_size_MHz": 50.4, "highest_NQR_line_MHz": 15.0}, "Pd2": {"Vzz_1e21_V_per_m2": 3.12, "asymmetry": 0.19, "isotope": "105Pd", "quadrupole_coupling_size_MHz": 49.8, "highest_NQR_line_MHz": 14.8}, "Pd3": {"Vzz_1e21_V_per_m2": -5.71, "asymmetry": 0.81, "isotope": "105Pd", "quadrupole_coupling_size_MHz": 91.1, "highest_NQR_line_MHz": 24.9}, "Pd4": {"Vzz_1e21_V_per_m2": 4.58, "asymmetry": 0.5, "isotope": "105Pd", "quadrupole_coupling_size_MHz": 73.1, "highest_NQR_line_MHz": 21.0}, "Al": {"Vzz_1e21_V_per_m2": -1.03, "asymmetry": 0.22, "Vzz_axis": "at 23° to its shortest bond (to Pd)", "isotope": "27Al", "quadrupole_coupling_size_MHz": 3.66, "highest_NQR_line_MHz": 1.09}}}, "structure": {"cell": {"a": 13.897, "b": 3.929, "c": 6.074, "beta": 104.47}, "sites": [["V", "4i", 0.2762, 0, 0.3545], ["Pd", "4i", 0.0963, 0, 0.458], ["Pd", "4i", 0.1787, 0, 0.9184], ["Pd", "4i", 0.3549, 0, 0.801], ["Pd", "4i", 0.4568, 0, 0.2621], ["Al", "2a", 0, 0, 0]], "relaxed_in": "r²SCAN", "starting_structure": "a calculated one from the Alexandria database"}, "ground_state": {"method": "r²SCAN", "program": "our DFT code", "energy_above_hull_meV_per_atom": 49, "magnetic_order": "antiferromagnetic"}, "notes_on_the_results": {"notes": ["By Löwdin's projections, Al's p orbital along the axis of Vzz holds 0.77 electrons, and the two across it 0.72 each on average. These counts move charge from anions to cations, so they compare only between sites with like neighbours, and to about 0.03 electron. In our tests an imbalance of under 0.2 electron followed the gradient poorly.", "The gradient at Pd1, Pd2, Pd3 and Pd4 is what is left of large parts that cancel. In our repeats of gradients over 0.3 × 10²¹ V/m² that passed our other checks, our DFT code's and VASP's sizes differed by over a quarter at 3 of 36 sites of Pd and 12 of 55 of Pt.", "At V, Pd1, Pd2, Pd3 and Pd4, a coarser mesh of k-points may change the gradient by up to a quarter, or by 0.04 × 10²¹ V/m² where it is small.", "Where the asymmetry is near 1, Vzz's sign and axis say little."]}, "run_times": {"this_property": ["Our DFT code, r²SCAN single point with electric field gradients, 2 runs (22 atoms, spin-polarised): 2.5 min (336 k-points) and 14 min (640 k-points) on 16 vCPUs (AMD EPYC).", "Our DFT code, r²SCAN single point (22 atoms, 320 k-points, spin-polarised): 3.0 min on 16 vCPUs (AMD EPYC).", "Together these used 5.3 vCPU-hours."]}}